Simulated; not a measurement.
{"formula": "LuY7O12", "space_group": "I2_12_12_1", "property": "spin–orbit splittings at the band edges", "method": {"name": "r²SCAN with spin–orbit coupling", "program": "dft", "known_error": "In our tests on 11 semiconductors with no atom heavier than tellurium, r²SCAN's split-off energies were typically 5% under the measured ones (in Carrier and Wei, arXiv:cond-mat/0403409), while its gaps are usually too narrow, and its spin splittings have had only one test against measurement (Sakano et al., arXiv:1205.3005)."}, "notes": ["The bands, and so the gap, were made self-consistent with spin–orbit coupling, with no atom moved.", "r²SCAN puts lutetium's filled 4f level too high, so it may form the valence top here or mix into it, where a real crystal's doesn't.", "Coordinates of k are in the reciprocal axes of the conventional cell.", "The remaining notes are on the crystal's structure and ground state.", "The gap in r²SCAN is typically 20 to 30% too narrow, by our tests."], "values": {"r²SCAN_gap_without_the_coupling_eV": 4.54, "r²SCAN_gap_with_the_coupling_eV": 4.43, "valence_top_at": "near k = (0.01, 0.52, 0)", "conduction_bottom_at": "Γ", "valence_spin_splitting_meV": 29, "conduction_spin_splitting_meV": 0, "conduction_spin_splitting_coefficient_α_eV_Å": "under 0.05"}, "structure": {"cell": {"a": 10.577, "b": 10.575, "c": 10.584}, "sites": [["Lu", "4a", 0.033, 0, 0.25], ["Y", "4a", 0.5325, 0, 0.25], ["Y", "4b", 0.25, 0.0313, 0], ["Y", "4b", 0.25, 0.5325, 0], ["Y", "4c", 0, 0.25, 0.4664], ["Y", "4c", 0, 0.25, 0.9685], ["Y", "8d", 0.2485, 0.2502, 0.2491], ["O", "8d", 0.1069, 0.1487, 0.1215], ["O", "8d", 0.1101, 0.3478, 0.6199], ["O", "8d", 0.1181, 0.3929, 0.3466], ["O", "8d", 0.1205, 0.1093, 0.8487], ["O", "8d", 0.1512, 0.1199, 0.3894], ["O", "8d", 0.1518, 0.3796, 0.8912]], "relaxed_in": "r²SCAN", "starting_structure": "a guess, made by putting other elements into another crystal's structure, and relaxing or resizing it with learned potentials"}, "ground_state": {"method": "r²SCAN", "program": "dft", "energy_above_hull_meV_per_atom": 1, "magnetic_order": "none"}, "notes_on_the_results": {"notes": ["Without the coupling, neither edge is a threefold level that lies clear of the other bands, so no split-off energy is given.", "Spins at the valence edge: the band's two branches lie 29 meV apart, with their spins along [0 1 0]. The edge is a valley away from the k-points at which time reversal makes them meet, so it has no linear coefficient. Of such points the band comes nearest to the edge at the zone-boundary point k = (0, 0, 1), 21 meV lower, near which its branches part by 2αk, with α of 0.10 eV Å along [0 1 0] and next to nothing across it.", "Spins at the conduction edge: the band's two branches lie within 1 meV of each other. Near Γ they have no splitting that is linear in k, or one with a coefficient under 0.05 eV Å."]}, "run_times": {"this_property": ["r²SCAN+SOC single point with band energies (40 atoms, 3×3×3 k-mesh, with a search for the band edges over many further k-points): 2.8 min on 16 vCPUs (AMD EPYC)."]}}